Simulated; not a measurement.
{"formula": "MnNi8", "space_group": "I4/mmm", "property": "orbital make-up of the electronic states", "method": {"name": "r²SCAN, with Löwdin's projections of the states", "program": "our DFT code", "known_error": "In our tests on 61 crystals, our DFT code and VASP agreed within 0.05 eV on a centre and 1 point on a share nine times in ten, but another choice of orbitals often changes a share by 10 to 60% of itself, and typically moves a centre by 0.1 eV, or by 0.3 for an early metal's d and 0.7 for a metal's p."}, "notes": ["Our DFT code projects the states on free atoms' orbitals, made orthogonal by Löwdin's method, and our own script averages over energy, so counts and shares are approximate.", "A shell's centre is the mean energy of the middle 80% of its filled states, over all its element's atoms, and its marks are the means around their 10% and 90% points. Its count includes its share of the bonds, so a formally empty shell has one too.", "Energies are from the Fermi level, and states are counted down to −12 eV. A shell may have gaps between its marks, so its centre is a mean and needn't be a level. Weight in a distant band can pull a mark far out, and the centre too.", "Densities of states are of both spins, and are converged to about 5%, except beside narrow peaks and in dips. Those at the Fermi level are averaged over about 0.1 eV, so beside a steep edge they take in its tail.", "The rest of the states lies in shells that aren't named, such as most elements' outer s, or in no orbital, as between the atoms. Most metals' empty p shells aren't projected on, so their neighbours' counts and shares take in part of that weight.", "The remaining notes are on the crystal's structure and ground state.", "r²SCAN can give a metal moments that are too large, or that the real one lacks, and can choose the wrong order."], "values": {"filled_shells": {"Mn 3d": {"electrons_per_atom": 5.7, "centre_eV": -2.58, "lower_mark_eV": -4.7, "upper_mark_eV": -0.8}, "Ni 3d": {"electrons_per_atom": 8.8, "centre_eV": -2.23, "lower_mark_eV": -4.2, "upper_mark_eV": -0.7}}, "states_at_the_fermi_level_per_eV_per_atom": 0.82, "mean_states_per_eV_per_atom_in_ranges_from_the_fermi_level": {"−1.5 to 0 eV": 1.88, "−0.3 to 0 eV": 0.99, "0 to 0.3 eV": 0.74, "0 to 1.5 eV": 0.56}, "shares_at_the_fermi_level_percent": {"Ni 3d": 86, "Mn 3d": 3, "the rest": 11}, "states_at_the_fermi_level_per_eV_per_atom_of_its_element": {"Mn 3d": 0.22, "Ni 3d": 0.8}}, "structure": {"cell": {"a": 7.45, "c": 3.503}, "sites": [["Mn", "2a", 0, 0, 0], ["Ni", "8h", 0.3315, 0.3315, 0], ["Ni", "8i", 0.3353, 0, 0]], "relaxed_in": "r²SCAN", "starting_structure": "a calculated one from the Alexandria database"}, "ground_state": {"method": "r²SCAN", "program": "our DFT code", "energy_above_hull_meV_per_atom": 12, "magnetic_order": "ferromagnetic"}, "notes_on_the_results": {"notes": ["Within 1.5 eV of the Fermi level the density of states, per eV and atom and averaged over about 0.1 eV, is highest (2.74) at −1.00 eV. Within 1.5 eV of the Fermi level it is lowest (0.26) at +1.30 eV."]}, "run_times": {"this_property": ["Our DFT code, r²SCAN single point with density of states (9 atoms, 11×11×11 k-mesh, 21×21×21 k-mesh for the density of states, spin-polarised): 71 s on 16 vCPUs (AMD EPYC)."]}}